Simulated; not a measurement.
{"formula": "KGdSiS4", "space_group": "P2_1", "property": "refractive index and optical absorption", "method": {"name": "r²SCAN+rVV10 by independent particles, moved to HSE06's gap, without excitons, local fields, phonons or spin–orbit coupling", "program": "dft", "known_error": "We have no test on magnets, and in our tests on 54 other crystals with direct gaps over 1.2 eV, it missed the refractive index measured below the gap by 3% on average."}, "notes": ["In a magnet one shift for all transitions is crude, and those within an ion's own shell, which colour many such crystals, are missing. r²SCAN+rVV10 misplaces the f levels of Gd, so the transitions from or to them are unreliable.", "The onsets share the error of HSE06's gap. In our tests on 150 semiconductors to which it gave 1 to 4 eV, HSE06 missed the measured gap by 0.3 eV on average, and was up to about 1 eV too narrow in ionic ones.", "The remaining notes are on the crystal's structure and ground state.", "The gap in r²SCAN+rVV10 is typically 20 to 30% too narrow, by our tests.", "r²SCAN+rVV10 can choose the wrong magnetic order, or give one to a crystal that really has none."], "caution": "The crystal's structure or ground state is in some doubt; see the notes after the results.", "values": {"refractive_index_at_long_wavelengths": 2.15, "electronic_permittivity": 4.62, "refractive_index_at_589_nm": 2.23, "refractive_index_at_589_nm_by_polarisation": {"nearly perpendicular to the ab plane": 2.18, "along b": 2.22, "at 4° from a": 2.27}, "birefringence_at_long_wavelengths": 0.08, "birefringence_at_589_nm": 0.096, "abbe_number": 21, "onset_of_direct_absorption_at_1_per_μm_eV": 3.87, "onset_above_band_gap_eV": 0.11, "onset_of_direct_absorption_at_10_per_μm_eV": 4.51, "direct_absorption_at_589_nm_per_μm": 0, "efficiency_of_an_ideal_solar_cell_0.5_μm_thick_by_direct_absorption_percent": 0.1}, "structure": {"cell": {"a": 6.402, "b": 6.585, "c": 8.503, "beta": 107.82}, "sites": [["K", "2a", 0.2299, 0, 0.4348], ["Gd", "2a", 0.2703, 0.9824, 0.949], ["Si", "2a", 0.2821, 0.5166, 0.1803], ["S", "2a", 0.0864, 0.5159, 0.3377], ["S", "2a", 0.0847, 0.5641, 0.932], ["S", "2a", 0.48, 0.2513, 0.2099], ["S", "2a", 0.4791, 0.2516, 0.773]], "relaxed_in": "r²SCAN+rVV10", "starting_structure": "a calculated one from the Open Quantum Materials Database"}, "ground_state": {"method": "r²SCAN+rVV10", "program": "dft", "energy_above_hull_meV_per_atom": 0, "magnetic_order": "antiferromagnetic", "kind_of_order_is_decided_in_this_method": false}, "notes_on_the_results": {"notes": ["Every transition is moved up by 0.85 eV, which makes the least direct gap 3.85 eV, as in HSE06. The band gap in HSE06 is 3.76 eV, and without phonons nothing is absorbed between the two.", "The transition across r²SCAN+rVV10's least direct gap, at Γ, is weak: its Kane energy 2|p|²/m is 0.15 eV, as a mean over polarisations. That is summed over the 3 transitions within about 0.03 eV of the lowest. The first transition at that point whose mean Kane energy is 1 eV or more lies 1.14 eV higher.", "Some polarisation reaches 1 per μm at 3.85 eV, and at 3.98 eV all of them do, a spread of 0.13 eV. The first polarisation lies along b and the last nearly perpendicular to the ab plane, 90° apart.", "Up to 11 eV, the mean ε₂, smoothed by 0.1 eV, has a peak of 7.8 at 8.0 eV.", "The remaining notes are on the crystal's structure and ground state.", "The magnetic order is undecided, since the lowest states are too close to rank with confidence."]}, "run_times": {"this_property": ["HSE06 single point with band energies (14 atoms, 24 k-points, bands at 5 k-points, spin-polarised): 50 s on 16 vCPUs (Intel Xeon).", "r²SCAN+rVV10 single point with independent-particle optics (14 atoms, 120 k-points, 60-point k-mesh for the optics, 142 bands, k·p interpolation between the k-points, spin-polarised): 46 s on 16 vCPUs (AMD EPYC).", "r²SCAN+rVV10 single point with independent-particle optics (14 atoms, 120 k-points, 1 k-point for the optics, 52 empty bands, spin-polarised): 51 s on 16 vCPUs (AMD EPYC).", "Together these used 39 vCPU-minutes."]}}